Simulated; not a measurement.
{"formula": "KCa7Si3O12F3", "space_group": "P31c", "property": "elastic stiffness", "method": {"name": "r²SCAN, from the stresses under strains of about 1% with the atoms relaxed, at 0 K", "program": "dft", "known_error": "In our tests of r²SCAN on semiconductors and insulators without moments, the bulk modulus was typically 6% from the measured one (167 crystals), and the shear modulus 4%, mostly too high (57)."}, "notes": ["The constants are the independent ones, in Voigt's notation, with x along a and y in the plane of a and b.", "The first three moduli are a polycrystal's, as Hill's means of Reuss's and Voigt's bounds, and they give the sound speeds and the Debye temperature. The hydrostatic bulk modulus is a single crystal's, in the limit of zero pressure. The minimum conductivity is Cahill's estimate of what vibrations alone would carry in the same solid fully disordered, at high temperature, and isn't the crystal's.", "An elastically stable crystal can still have unstable vibrations.", "The remaining notes are on the crystal's structure and ground state.", "The gap in r²SCAN is typically 20 to 30% too narrow, by our tests."], "values": {"bulk_modulus_GPa": 92.9, "shear_modulus_GPa": 53.6, "young_modulus_GPa": 135, "poisson_ratio": 0.26, "elastically_stable": true, "elastic_constants_GPa": {"C11": 178, "C12": 66.7, "C13": 53.4, "C33": 141, "C44": 52.5, "C15": 0.6}, "density_g_per_cm3": 3.25, "hydrostatic_bulk_modulus_GPa": 92.1, "bulk_modulus_bounds_GPa": [92.1, 93.8], "shear_modulus_bounds_GPa": [53.5, 53.7], "universal_anisotropy_index": 0.05, "bulk_over_shear_modulus": 1.73, "young_moduli_along_x_y_z_GPa": [144, 144, 118], "linear_compressibilities_along_x_y_z_per_TPa": [3.04, 3.04, 4.79], "longitudinal_sound_speed_km_per_s": 7.11, "transverse_sound_speed_km_per_s": 4.06, "mean_sound_speed_km_per_s": 4.51, "debye_temperature_K": 574, "minimum_lattice_thermal_conductivity_W_per_m_K": 1.5}, "structure": {"cell": {"a": 10.794, "c": 6.606}, "sites": [["K", "2b", "1/3", "2/3", -0.0007], ["Ca", "2a", 0, 0, 0.036], ["Ca", "6c", 0.0616, 0.5179, 0.6381], ["Ca", "6c", 0.1754, 0.8046, 0.316], ["Si", "6c", 0.1529, 0.8158, 0.8391], ["O", "6c", 0.0321, 0.8587, 0.7796], ["O", "6c", 0.0557, 0.3419, 0.9635], ["O", "6c", 0.0738, 0.6704, 0.9761], ["O", "6c", 0.2173, 0.7699, 0.6475], ["F", "6c", 0.1524, 0.5638, 0.3077]], "relaxed_in": "r²SCAN", "starting_structure": "a measured one from the Crystallography Open Database"}, "ground_state": {"method": "r²SCAN", "program": "dft", "energy_above_hull_meV_per_atom": 0, "magnetic_order": "none"}, "run_times": {"this_property": ["r²SCAN relaxation in a fixed cell for the elastic constants, 5 runs (52 atoms, 45 k-points): from 48 s to 2.3 min (both of those: 5 steps) on 16 vCPUs, summing to 8.2 min."]}}